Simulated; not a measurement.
{"formula": "Na3PrI6", "space_group": "C2", "property": "refractive index and optical absorption", "method": {"name": "r²SCAN+rVV10 by independent particles, moved to HSE06's gap, without excitons, local fields, phonons or spin–orbit coupling", "program": "our DFT code", "known_error": "We have no test with 4f electrons held in the core, and in our tests on 54 other crystals with direct gaps over 1.2 eV, it missed the refractive index measured below the gap by 3% on average."}, "notes": ["If p, d or f levels of I form a band edge, spin–orbit coupling mixes them, which can brighten a weak or forbidden transition, though not one that parity forbids, and can shrink the spread between polarisations. The 4f electrons of Pr are held in the core, so every transition from or to them is missing, and the real crystal can absorb light below these onsets.", "The onsets rest on HSE06's gap, which is too narrow in such halides, and leave out excitons, which lower a real edge and so take back part of that error. In our tests on five, that gap lay from 1.5 eV under the measured edge of absorption to 0.3 above it.", "Coordinates of k are in the reciprocal axes of the conventional cell.", "The remaining notes are on the crystal's structure and ground state.", "Pr is calculated as trivalent, with its 4f electrons held in the core, so their moment and levels are left out. Its PAW file is pslibrary's, regenerated with an added f projector that was set by agreement with VASP.", "The gap in r²SCAN+rVV10 is usually too narrow, but the 4f levels that are left out, above all Pr's and Tb's, can really lie inside a wide gap, and make the real one narrower still.", "With spin–orbit coupling a gap in r²SCAN+rVV10 is usually too narrow, so it needn't be nearer the real one than the gap without.", "The ground state's values with spin–orbit coupling are our DFT code's without it, plus the changes that VASP finds in r²SCAN, since our DFT code can't add it with our PAW files that hold 4f electrons in the core."], "caution": "Some of these results are doubtful; see the notes after them.", "values": {"refractive_index_at_long_wavelengths": 1.93, "electronic_permittivity": 3.74, "refractive_index_at_589_nm": 2.0, "refractive_index_at_589_nm_by_polarisation": {"nearly perpendicular to the ab plane": 2.0, "at 9° from a": 2.0, "along b": 2.01}, "birefringence_at_long_wavelengths": 0.008, "birefringence_at_589_nm": 0.01, "abbe_number": 19, "onset_of_direct_absorption_at_1_per_μm_eV": 4.28, "onset_above_band_gap_eV": 0.23, "onset_of_direct_absorption_at_10_per_μm_eV": 4.41, "direct_absorption_at_589_nm_per_μm": 0, "efficiency_of_an_ideal_solar_cell_0.5_μm_thick_by_direct_absorption_percent": 0.0}, "structure": {"cell": {"a": 7.823, "b": 13.541, "c": 7.745, "beta": 109.9}, "sites": [["Na", "2a", 0, 0, 0], ["Na", "2a", 0, 0.3349, 0], ["Na", "2b", 0, 0.8352, 0.5], ["Pr", "2a", 0, 0.6665, 0], ["I", "4c", 0.2472, 0.8312, 0.2511], ["I", "4c", 0.2463, 0.6682, 0.7523], ["I", "4c", 0.2489, 0.5028, 0.2494]], "relaxed_in": "r²SCAN+rVV10", "starting_structure": "a calculated one, made by putting other elements into a structure from the Materials Project or the Crystallography Open Database and relaxing it with the learned potential PET-OMat"}, "ground_state": {"method": "r²SCAN+rVV10", "program": "our DFT code", "energy_above_hull_meV_per_atom": 28, "magnetic_order_without_4f_moments": "none"}, "notes_on_the_results": {"notes": ["Every transition is moved up by 0.59 eV, which makes the least direct gap 4.15 eV, as in HSE06. The band gap in HSE06 is 4.05 eV, and without phonons nothing is absorbed between the two.", "The transition across r²SCAN+rVV10's least direct gap, at the zone-boundary point k = (0, 1, 0), is weak: its Kane energy 2|p|²/m is 0.07 eV, as a mean over polarisations. The first transition at that point whose mean Kane energy is 1 eV or more lies 0.64 eV higher.", "Some polarisation reaches 1 per μm at 4.20 eV, and at 4.32 eV all of them do, a spread of 0.12 eV. The first polarisation lies at 45° from a and the last along b, 90° apart.", "Up to 11 eV, the mean ε₂, smoothed by 0.1 eV, has peaks of 5.2 at 4.9 eV, 4.9 at 6.4 eV, 6.1 at 7.9 eV and 5.5 at 9.1 eV.", "Spin–orbit coupling, which is left out, narrows the least direct gap by an estimated 0.18 eV, and may move the onsets by as much.", "The remaining notes are on the crystal's structure and ground state.", "The ground state's band edges weren't searched for again with spin–orbit coupling, so its gap with that may be too wide."]}, "run_times": {"this_property": ["Our DFT code, HSE06 single point with band energies (10 atoms, 20 k-points, bands at 3 k-points): 5.0 min on 16 vCPUs (AMD EPYC).", "Our DFT code, r²SCAN+rVV10 single point with independent-particle optics (10 atoms, 48 k-points, 24-point k-mesh for the optics, 140 bands, k·p interpolation between the k-points): 3.4 min on 4 vCPUs (Intel Xeon).", "Our DFT code, r²SCAN+rVV10 single point with independent-particle optics (10 atoms, 48 k-points, 1 k-point for the optics, 35 empty bands): 92 s on 4 vCPUs (Intel Xeon).", "Together these used 99 vCPU-minutes."]}}